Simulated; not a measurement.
{"property": "adsorption energy beyond DFT", "adsorbate": "O", "adsorbate_name": "oxygen atom", "adsorbate_formula": "O", "surface": "a free monolayer of MoS₂", "series": ["Adsorption of single atoms on a free monolayer of MoS₂, changing the element", "Adsorption of OHx on a free monolayer of MoS₂, changing the number of H", "Adsorption of O on layered materials, changing the material"], "definition": "The energy of the slab with one adsorbate, less those of the relaxed clean slab and the free adsorbate, so that a negative one means binding. It has no zero-point, thermal or spin–orbit term.", "slab": "The sheet has the bulk crystal's lattice, and one atom is held so that it can't drift. Its cell has 32 S and 16 Mo, and one adsorbate on one side, which is 0.72 per nm².", "structures": "A value beyond DFT is from single points on r²SCAN+rVV10's lattice and structures, and not at its own minimum. The structure with the adsorbate is the lowest found in which it stays whole, from poses that learned potentials proposed. It is bonded to 1 S of the surface.", "methods": {"RPA": "Exact exchange and the RPA's correlation on PBEsol's orbitals, with PAW, cutoffs of 570 eV for the orbitals and 200 eV for the response, and the DFT code's own corrections for that cutoff and for the mesh. It takes the whole slab, without spin, in a cell 16 Å high, with the k-point (0.5, 0.5), and the free adsorbate in a box, spin-polarised, with 2 unpaired electrons. rSE adds renormalised single excitations.", "the functionals": "Plane-wave PAW DFT, with a dipole correction and Gaussian smearing of 0.01 eV, extrapolated to none. r²SCAN+rVV10 relaxed the slabs at a cutoff of 570 eV with a shifted 2×2 mesh. rev-vdW-DF2, RPBE-D3, HSE06-D3 and ωB97M-V are self-consistent single points on those structures, at 510 eV (570 for ωB97M-V). D3 is the dftd3 library's, with zero damping for RPBE and Becke–Johnson damping for HSE06. The free adsorbate is in a box, at Γ. The DFT code's cutoffs are the middle of a smooth edge, and its single points have its search for lower electronic states. The slab's runs have no spin, and that with the adsorbate was tested for a magnetic state."}, "known_errors": {"beyond DFT": "This sort of face and adsorbate is unchecked against measurements. In tests of convergence alone, a finer mesh or a higher response cutoff moved the RPA by 0.01 eV (1%) on average.", "the functionals": "Against 9 measured energies of hydrocarbons, N₂ and CO on graphite or graphene, r²SCAN+rVV10 passed our check. It missed them by 0.01 eV on average (3% of their mean), and changes between like cases by 0.02 eV (7%). The other methods' errors in the energies were 6% in rev-vdW-DF2 and 6% in RPBE-D3. None of those adsorbates was a radical or a reactive fragment, so this case counts as unchecked. In 76 adsorptions of molecules on silicon and, less often, its oxide and nitride, mostly weak ones, the mean differences from our values corrected to CCSD(T) were 8% (0.05 eV) for r²SCAN+rVV10, 10% for rev-vdW-DF2, 12% for ωB97M-V, 15% for RPBE-D3 and 17% for HSE06-D3. In 70 random cases, two searches that were at least as thorough as this one differed by over 0.05 eV in five (by up to 1.2 eV, or about 50%), and in a sixth only one of them found a minimum with the molecule whole. So a lower structure is missed in a few per cent or more. In 25 cases, 1.3 to 2 times the area moved the energy by 0.02 eV on average (1%), and 0.19 at most. In 27 cases on nine crystalline faces, a slab half as thick again moved it by 0.01 eV on average (1%) and 0.08 at most, but on rutile TiO₂(110) the thickness moved it by up to 0.3 eV (12%)."}, "adsorption_energy_eV": {"RPA+rSE": -3.23, "RPA": -2.77, "r²SCAN+rVV10": -3.4, "rev-vdW-DF2": -3.64, "RPBE-D3": -3.4, "HSE06-D3": -3.21, "ωB97M-V": -3.06}, "agreement": "All the methods agree on the sign.", "parts_of_RPA+rSE_eV": {"without_correlation": 0.29, "RPA_correlation": -3.06, "single_excitations": -0.46}, "structure": {"about": "In Å, from the slab's nearest atom, with z along the outward normal.", "cell_ang": [[12.693, 0.0, 0.0], [-6.346, 10.992, 0.0], [0.0, 0.0, 20.0]], "adsorbate": ["O 0.00 0.00 1.47"], "nearest_atoms_of_the_slab": ["S 0.00 0.00 0.00", "S -1.59 2.74 0.11", "S 1.59 2.74 0.11", "S -1.58 -2.75 0.11", "S -3.17 0.00 0.11", "S 1.58 -2.75 0.11", "S 3.17 0.00 0.11", "Mo -1.61 0.93 -1.47", "Mo 0.00 -1.86 -1.47", "Mo 1.61 0.93 -1.47"]}, "run_times": ["the RPA on PBEsol's orbitals, in the DFT code, 2 runs (48 to 49 atoms): 39 s each on one H200.", "the RPA on PBEsol's orbitals, in the DFT code (1 atoms): 11 s on one H100."]}